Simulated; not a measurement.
{"subject": "Segregation of Ni to the coincidence interface of Cu(111) with Si-terminated 3C-SiC(111)", "series": ["Guests at the coincidence interface of Cu(111) with Si-terminated 3C-SiC(111), in which the guest changes", "Ni at the interfaces of Cu (fcc), in which the other material or the faces that meet changes"], "method": "Plane-wave PAW r²SCAN, at a cutoff of 480 eV, with no spin–orbit coupling, zero-point energy or entropy. The periodic cell has 163 sites and one guest for every 0.72 nm² of the interface, 9.1 Å from its images. Its size is fixed, and its second interface, whose atoms are held, is 14.4 Å away across the Cu. The learned potential PET-MAD proposed forms at the interface from 25 starts. r²SCAN relaxed 7 of those forms, mostly the likeliest to be lowest. The perfect crystal, in a cell of 108 sites, was searched likewise. The starts had the guest both on sites and in holes, and an atom that it replaces goes to the perfect crystal. A guest beside a vacancy wasn't tried, and a large one may lie lower there. Nor was it tried on the sites of the SiC or inside that, where it may lie lower. Relaxations ran to 0.015 eV/Å, looser than the program's default, on 6 k-points with a Gaussian smearing of 0.25 eV. Each energy is a single point on 34 k-points, at a smearing of 0.15 eV, with a search for lower electronic states, extrapolated to no smearing. In those the program solves a few k-points and interpolates to the rest, which isn't its default, and the search's trials take a coarser mesh. The other cells' meshes are about as dense. The other methods are such single points on r²SCAN's lowest structures, scaled to their own volume of Cu: PBEsol (390 eV, lengths × 0.9964) and RPBE (390 eV, lengths × 1.0269). Neighbours are an element's atoms up to 1.25 times as far as its nearest. A segregation energy is a form's energy less that of the guest's lowest form in the perfect crystal, so a negative one means that the interface binds it. Whether the guest would dissolve or precipitate isn't tested.", "known_errors": "In our tests on 6 cases at interfaces, twice the area moved the lowest segregation energy by 0.04 eV on average (8% of the mean size, and at most 0.11 eV), and the change in the work of separation by 0.07 eV on average (8% of the mean size, and at most 0.18 eV). Harder searches on other potentials found a form over 0.05 eV lower, in the bulk or at the interface, in none of 20 random cases, and on the faces in 4 of 20. None of those tests had a compound wire or SiO2. ", "lab_check": "Too few measurements could be compared to pass or fail our segregation energies at interfaces. Against the only one, a loosely measured enthalpy at Al's interface with Al₂O₃, r²SCAN bound the guest too weakly, by 57% of the measured size.", "clean_interface": {"method": "r²SCAN", "surface_cells_of_wire_and_partner": [13, 9], "angle_between_their_shortest_lattice_vectors_deg": 13.9, "wire_strain_percent": 0, "partner_principal_strains_percent": [-1.4, -1.4], "wire_thickness_A": 14.4, "partner_thickness_A": 10.3, "wire_atoms_in_a_full_layer": 13, "wire_atoms_added_at_the_interface": 0, "wires_outer_layers": [{"atoms": 13, "spacing_from_the_partners_first_layer_A": 2.2}], "pairs_across_the_interface": {"Cu-C": {"shortest_A": 2.81}, "Cu-Si": {"shortest_A": 2.33, "within_2.92_A": {"pairs_per_nm2": 26.4, "mean_A": 2.55}}}, "work_of_separation_J_m2": 3.3, "work_of_parting_one_layer_within_the_wire_J_m2": 2.95, "found_by": "learned potentials' searches over translations and the number of the wire's atoms, with the lowest forms relaxed in r²SCAN. The orientation and termination were chosen, and the interface was kept sharp."}, "in_the_perfect_crystal": [{"form": "in place of Cu", "r²SCAN": {"site_without_the_guest": {"neighbours": "12 Cu at a mean 2.53 Å", "Voronoi_volume_A3": 11.4}, "guest_to_neighbours_A": {"Cu": [2.51, 2.51, 2.52, 2.52, 2.52, 2.52, 2.52, 2.52, 2.52, 2.52, 2.52, 2.52]}, "guest_Voronoi_volume_A3": 11.3, "largest_move_of_the_host_A": 0.01, "guest_Bader_charge_e": -0.08, "guest_Hirshfeld_moment_muB": 0.0}, "PBEsol": {"guest_Hirshfeld_moment_muB": 0.0}, "RPBE": {"guest_Hirshfeld_moment_muB": 0.0}}], "at_the_interface": [{"form": "in place of Cu, 1.0 Å from the plane", "such_places_per_nm2": 4.17, "r²SCAN": {"site_without_the_guest": {"neighbours": "9 Cu at a mean 2.56 Å, 3 Si at a mean 2.78 Å and 1 C at a mean 2.81 Å", "Voronoi_volume_A3": 12.4}, "guest_off_that_site_A": 0.41, "guest_to_neighbours_A": {"Si": [2.42, 2.46, 2.65], "C": [2.42], "Cu": [2.52, 2.52, 2.54, 2.57, 2.59, 2.63, 2.82, 2.82, 2.86]}, "guest_Voronoi_volume_A3": 12.2, "largest_move_of_the_host_A": 0.22, "guest_Bader_charge_e": -0.07, "guest_Hirshfeld_moment_muB": 0.0, "segregation_energy_eV": -0.17}, "PBEsol": {"guest_Hirshfeld_moment_muB": 0.0}, "RPBE": {"guest_Hirshfeld_moment_muB": 0.0}}, {"form": "in place of Cu, 1.2 Å from the plane", "such_places_per_nm2": 1.39, "r²SCAN": {"site_without_the_guest": {"neighbours": "1 Si at a mean 2.33 Å and 9 Cu at a mean 2.52 Å", "Voronoi_volume_A3": 11.9}, "guest_to_neighbours_A": {"Si": [2.27], "Cu": [2.47, 2.47, 2.47, 2.5, 2.51, 2.51, 2.52, 2.52, 2.52]}, "guest_Voronoi_volume_A3": 11.6, "largest_move_of_the_host_A": 0.06, "guest_Bader_charge_e": -0.36, "guest_Hirshfeld_moment_muB": 0.0, "segregation_energy_eV": -0.16}}, {"form": "in place of Cu, 1.1 Å from the plane", "such_places_per_nm2": 4.17, "r²SCAN": {"site_without_the_guest": {"neighbours": "1 Si at a mean 2.38 Å, 9 Cu at a mean 2.53 Å and 3 C at a mean 3.47 Å", "Voronoi_volume_A3": 12.3}, "guest_to_neighbours_A": {"Si": [2.31], "Cu": [2.48, 2.49, 2.5, 2.5, 2.5, 2.53, 2.54, 2.58, 2.59], "C": [3.03, 3.56, 3.7]}, "guest_Voronoi_volume_A3": 12.0, "largest_move_of_the_host_A": 0.04, "guest_Bader_charge_e": -0.23, "guest_Hirshfeld_moment_muB": 0.0, "segregation_energy_eV": -0.13}}, {"form": "in place of Cu, 1.2 Å from the plane", "such_places_per_nm2": 4.17, "r²SCAN": {"site_without_the_guest": {"neighbours": "1 Si at a mean 2.39 Å, 9 Cu at a mean 2.53 Å and 4 C at a mean 3.61 Å", "Voronoi_volume_A3": 12.3}, "guest_to_neighbours_A": {"Si": [2.31], "Cu": [2.47, 2.48, 2.5, 2.51, 2.52, 2.53, 2.54, 2.55, 2.55]}, "guest_Voronoi_volume_A3": 12.0, "largest_move_of_the_host_A": 0.09, "guest_Bader_charge_e": -0.25, "guest_Hirshfeld_moment_muB": 0.0, "segregation_energy_eV": -0.1}}, {"form": "in place of Cu, 1.1 Å from the plane (the roomiest site)", "such_places_per_nm2": 4.17, "r²SCAN": {"site_without_the_guest": {"neighbours": "9 Cu at a mean 2.54 Å, 3 Si at a mean 2.83 Å and 3 C at a mean 3.37 Å", "Voronoi_volume_A3": 12.4}, "guest_to_neighbours_A": {"Cu": [2.48, 2.5, 2.51, 2.53, 2.55, 2.55, 2.58, 2.62, 2.62], "Si": [2.49, 2.63, 3.07], "C": [3.05, 3.38, 3.49]}, "guest_Voronoi_volume_A3": 12.2, "largest_move_of_the_host_A": 0.05, "guest_Bader_charge_e": -0.12, "guest_Hirshfeld_moment_muB": 0.0, "segregation_energy_eV": -0.06}}, {"form": "in place of Cu, 3.2 Å from the plane", "such_places_per_nm2": 4.17, "r²SCAN": {"site_without_the_guest": {"neighbours": "12 Cu at a mean 2.52 Å", "Voronoi_volume_A3": 11.4}, "guest_to_neighbours_A": {"Cu": [2.47, 2.49, 2.49, 2.5, 2.5, 2.51, 2.51, 2.51, 2.52, 2.53, 2.54, 2.55]}, "guest_Voronoi_volume_A3": 11.2, "largest_move_of_the_host_A": 0.08, "guest_Bader_charge_e": -0.11, "guest_Hirshfeld_moment_muB": 0.0, "segregation_energy_eV": -0.04}}, {"form": "in place of Cu, 3.2 Å from the plane (the tightest site)", "such_places_per_nm2": 4.17, "r²SCAN": {"site_without_the_guest": {"neighbours": "12 Cu at a mean 2.53 Å", "Voronoi_volume_A3": 11.4}, "guest_to_neighbours_A": {"Cu": [2.48, 2.5, 2.5, 2.51, 2.51, 2.51, 2.51, 2.52, 2.53, 2.53, 2.54, 2.57]}, "guest_Voronoi_volume_A3": 11.3, "largest_move_of_the_host_A": 0.04, "guest_Bader_charge_e": -0.1, "guest_Hirshfeld_moment_muB": 0.0, "segregation_energy_eV": -0.01}}], "lowest_form": {"segregation_energy_eV": {"r²SCAN": -0.17, "PBEsol": -0.18, "RPBE": -0.15}, "agreement": "The methods agree on the sign. In r²SCAN, PBEsol and RPBE the interface binds the guest. They span 0.03 eV, or 17% of the largest."}, "cohesion": {"method": "The cell is parted between its two materials by 13 Å of vacuum, with a dipole correction, and relaxed. The change in the work of separation is the guest's energy on the faces less that in its lowest form at the interface (Rice and Wang's measure), so a positive one strengthens it and a negative one embrittles it. This is ideal brittle parting, with no plasticity, and it matters only as far as the guest gathers there. r²SCAN relaxed 5 of the potential's forms on the faces. The two materials stay joined at the cell's second interface.", "lab_check": "This sort missed its lab check, of the sign of a guest's effect on adhesion. With the guest in the lowest form that counted on either face, r²SCAN (in some cases r²SCAN+rVV10) had the right sign in 12 of 13 cases where it lowers a measured adhesion, and in 6 of 11 where it raises one (3 of 11 before we found values on oxides' faces unsound, and stopped counting them). With the guest kept on the wire's face those were 9 of 13 and 9 of 11. Most of the measurements are loose, and a bare face can be far more reactive than a real one.", "doubts": ["Some of these results are doubtful; see the notes after them."], "with_the_guest_on_the_face_of_the_wire": {"form": "in place of Cu, 2.0 Å beneath the outermost plane of the face of Cu", "r²SCAN": {"site_without_the_guest": {"neighbours": "12 Cu at a mean 2.52 Å", "Voronoi_volume_A3": 11.4}, "guest_to_neighbours_A": {"Cu": [2.49, 2.49, 2.49, 2.51, 2.52, 2.52, 2.52, 2.52, 2.52, 2.52, 2.52, 2.52]}, "guest_Voronoi_volume_A3": 11.2, "largest_move_of_the_host_A": 0.03, "guest_Bader_charge_e": -0.06, "guest_Hirshfeld_moment_muB": 0.0, "change_in_work_function_eV": 0.0, "segregation_energy_eV": 0.04}, "PBEsol": {"guest_Hirshfeld_moment_muB": 0.0}, "RPBE": {"guest_Hirshfeld_moment_muB": 0.0}, "change_in_work_of_separation_eV_per_guest": {"r²SCAN": 0.21, "PBEsol": 0.22, "RPBE": 0.19}, "at_this_coverage": {"r²SCAN": {"J_m2": 0.05, "percent_of_the_clean_work": 1.4}}, "agreement": "The methods agree on the sign. In r²SCAN, PBEsol and RPBE it raises the work of separation of the interface. They span 0.03 eV, or 14% of the largest."}, "with_the_guest_on_the_face_of_the_other_material": {"form": "added, 1.4 Å beyond the outermost plane of the face of SiC", "r²SCAN": {"guest_to_neighbours_A": {"C": [2.14], "Si": [2.25, 2.25, 2.25]}, "largest_move_of_the_host_A": 0.1, "guest_Bader_charge_e": -0.23, "guest_Hirshfeld_moment_muB": 1.53, "change_in_work_function_eV": -0.21, "segregation_energy_eV": 0.22}, "PBEsol": {"guest_Hirshfeld_moment_muB": 1.43}, "RPBE": {"guest_Hirshfeld_moment_muB": 1.45}, "change_in_work_of_separation_eV_per_guest": {"r²SCAN": 0.39, "PBEsol": 0.35, "RPBE": 0.19}, "at_this_coverage": {"r²SCAN": {"J_m2": 0.09, "percent_of_the_clean_work": 2.6}}, "agreement": "The methods agree on the sign. In r²SCAN, PBEsol and RPBE it raises the work of this parting, which isn't the easiest. They span 0.20 eV, or 51% of the largest."}, "notes_on_the_results": {"doubts": ["In r²SCAN, PBEsol and RPBE, on the faces, the cell without the guest is magnetic, and the guest can change its moments.", "The clean Cu parts more easily within itself, so this isn't where the joint would break, and its own atoms may also gain by staying on the other face."]}}, "structure": {"about": "The lowest form at the interface, relaxed in r²SCAN, in Å, from the guest outwards. The interface is normal to z.", "cell": [[8.849, 2.189, 0.0], [-6.32, 6.568, 0.0], [0.0, 0.0, 24.691]], "atoms": "Ni 0.00 0.00 0.00; Si -0.22 1.61 1.78; C 0.19 -0.10 2.41; Si -1.09 -1.31 1.77; Cu -1.33 -2.08 -0.49; Cu 2.48 -0.02 -0.46; Cu 1.23 -2.18 -0.40; Cu 1.23 2.22 -0.35; Cu -1.27 2.22 -0.38; Cu -2.60 0.07 -0.42; Si 1.87 -0.61 1.77; Cu -0.04 -1.38 -2.46; Cu 1.18 0.79 -2.44; Cu -1.30 0.76 -2.43; C -1.90 2.09 2.43; Si -3.18 0.89 1.77; C -2.76 -0.82 2.42; Cu 2.48 -1.42 -2.53; C 1.05 2.82 2.43; Cu -0.07 2.97 -2.51; Cu -2.60 -1.40 -2.55; C -0.64 -3.01 2.42; Si 2.74 2.32 1.76; C 3.14 0.62 2.42; C 2.31 -2.30 2.42; Si 1.04 -3.52 1.75; Si 0.20 -0.11 4.33; Cu 3.80 -2.20 -0.52; Cu -3.84 2.21 -0.40; Cu 1.21 -3.60 -2.49; Cu 3.70 0.78 -2.56; Cu -1.32 -3.57 -2.54; Cu 2.44 2.98 -2.50; Cu -2.59 2.94 -2.53; Cu -3.87 0.77 -2.51; Cu 1.17 -0.65 -4.55; Cu -0.09 1.52 -4.55; Cu -1.35 -0.66 -4.56; Cu 4.98 0.05 -0.56; Si 4.83 0.14 1.76; Si -1.90 2.09 4.33; Cu -5.15 0.02 -0.46; C -1.48 0.38 4.95; Si 4.00 -2.78 1.76; Si -2.75 -0.83 4.32; Si 1.05 2.81 4.33; C 1.47 1.11 4.94; C 0.63 -1.81 4.95; Si -0.64 -3.02 4.32; Cu -0.08 -2.83 -4.56; Si 3.15 0.62 4.31; Cu 2.41 1.53 -4.56; Si 2.31 -2.30 4.32; Cu -2.61 1.51 -4.56; C -4.86 1.36 2.44; Cu 5.00 -1.41 -2.58; Cu 2.44 -2.86 -4.58; Cu 3.70 -0.67 -4.61; C -0.63 3.30 4.95; C 5.27 -1.56 2.42; Cu -2.61 -2.84 -4.61; Cu 1.17 3.72 -4.58; C -2.32 -2.54 4.94; Cu -1.35 3.70 -4.60; Cu -3.90 -0.66 -4.59; C 3.58 -1.08 4.94; C -3.59 2.57 4.95; Cu -0.12 0.08 -6.63; Si -4.85 1.35 4.33; C -4.43 -0.35 4.94; Cu 6.33 -2.11 -0.50; Cu -6.36 2.26 -0.41; Si 5.27 -1.57 4.32; Si -1.47 0.37 6.85; Cu -5.15 1.53 -4.56; Cu 1.15 -2.10 -6.64; Cu 2.41 0.08 -6.64; Si 1.48 1.11 6.85; Cu -1.37 -2.10 -6.64; Cu 1.14 2.27 -6.63; Si 0.64 -1.81 6.85; Cu -1.38 2.26 -6.64; Cu -2.65 0.08 -6.64; Si 6.96 -2.04 1.76; Si -0.63 3.30 6.85; C -0.21 1.59 7.46; Si -2.31 -2.54 6.84; C -1.05 -1.33 7.47; C 1.91 -0.60 7.47; Si 3.58 -1.09 6.84; Cu 3.68 -2.12 -6.65; Cu -3.91 2.27 -6.63; Si -3.58 2.56 6.85; Si -4.42 -0.36 6.84; C -3.16 0.85 7.47; Cu 4.94 0.08 -6.65; C 2.75 2.32 7.47; C 1.06 -3.52 7.49; C -6.54 1.84 4.95; Cu -5.19 0.08 -6.63; Cu 1.12 0.83 -8.70; Cu -0.13 -1.36 -8.71; Cu -1.41 0.82 -8.70; C 4.85 0.13 7.46; C 4.00 -2.78 7.47; Cu 2.39 -1.37 -8.71; Cu -0.15 3.02 -8.70; Cu -2.67 -1.36 -8.71; Cu 6.21 -2.10 -6.65; Cu 3.64 0.83 -8.71; Cu 1.12 -3.55 -8.72; Cu -1.41 -3.54 -8.71; Cu 2.37 3.03 -8.70; Si -0.20 1.59 9.38; Cu -6.44 2.28 -6.64; Si -1.03 -1.33 9.38; Cu -2.68 3.01 -8.71; Cu -3.95 0.82 -8.70; Si 1.91 -0.60 9.38; Si -6.53 1.84 6.85; Si -3.15 0.85 9.38; C 0.23 -0.12 9.95; Si 2.75 2.32 9.38; Cu 4.91 -1.36 -8.71; Si 1.06 -3.52 9.40; C -1.89 2.07 9.95; C 1.06 2.81 9.95; C -2.72 -0.86 10.00; C 6.95 -2.05 7.47; C -0.63 -3.04 10.01; C 3.18 0.63 10.00; C 2.33 -2.30 10.01; Si 4.86 0.13 9.36; Si 4.01 -2.80 9.38; Cu 1.12 -0.62 -10.77; Cu -0.18 1.57 -10.76; Cu -1.42 -0.62 -10.77; Cu 2.34 1.59 -10.76; Cu -0.16 -2.79 -10.80; C -4.83 1.34 10.01; Cu -2.72 1.54 -10.77; Cu 3.63 -0.63 -10.78; C 5.26 -1.57 10.00; Cu 2.36 -2.83 -10.80; Cu -2.70 -2.79 -10.77; Cu 1.08 3.79 -10.77; Cu -3.98 -0.62 -10.77; Si 6.95 -2.06 9.38; Cu -0.11 0.12 11.90; Cu 1.13 -2.05 11.81; Cu -1.42 -2.09 11.82; Cu -5.25 1.58 -10.79; Cu 2.40 0.22 11.87; Cu 4.87 -2.82 -10.76; Cu -2.68 0.02 11.87; Cu 1.03 2.40 11.90; Cu -1.52 2.24 11.90; Cu 3.55 -2.08 11.82; Cu -4.02 2.25 11.81; Cu 4.86 0.13 11.82; Cu -5.25 0.18 11.82; Cu 6.01 -2.05 11.87; Cu -6.57 2.37 11.81"}, "run_times": ["relaxations with the learned potential PET-MAD, which propose the guest's sites, 3 runs (108 to 163 atoms): 90 to 268 s each on 16 vCPUs (AMD EPYC, Intel Xeon).", "r²SCAN relaxation, 6 runs (108 to 163 atoms): 104 to 879 s each on 8 vCPUs (AMD EPYC, Intel Xeon).", "r²SCAN single point, with a search for lower electronic states, in the DFT code, 4 runs (108 to 163 atoms): 27 to 102 s each on one H200.", "PBEsol stresses of the perfect crystal, for its lattice, in the DFT code (1 atoms): 4 s on 16 vCPUs (AMD EPYC).", "PBEsol single point, with a search for lower electronic states, in the DFT code, 2 runs (108 atoms): 355 to 542 s each on 8 vCPUs (AMD EPYC).", "RPBE stresses of the perfect crystal, for its lattice, in the DFT code (1 atoms): 5 s on 16 vCPUs (AMD EPYC).", "RPBE single point, with a search for lower electronic states, in the DFT code, 2 runs (108 atoms): 401 to 1,785 s each on 8 vCPUs (AMD EPYC, Intel Xeon).", "r²SCAN relaxation, 7 runs (163 atoms): 329 to 1,597 s each on 16 vCPUs (Intel Xeon).", "r²SCAN single point, with a search for lower electronic states, in the DFT code, 7 runs (163 atoms): 413 to 1,753 s each on 32 vCPUs (AMD EPYC, Intel Xeon).", "PBEsol single point, with a search for lower electronic states, in the DFT code, 5 runs (163 to 164 atoms): 26 to 101 s each on one H100.", "RPBE single point, with a search for lower electronic states, in the DFT code, 4 runs (163 to 164 atoms): 37 to 71 s each on one H100.", "RPBE single point, with a search for lower electronic states, in the DFT code, 2 runs (163 atoms): 37 to 60 s each on one H200.", "r²SCAN relaxation (163 atoms): 24 s on one H200.", "r²SCAN relaxation, 6 runs (163 to 164 atoms): 19 to 34 s each on one H100.", "r²SCAN single point, with a search for lower electronic states, in the DFT code, 3 runs (163 to 164 atoms): 91 to 124 s each on one H100.", "PBEsol single point, with a search for lower electronic states, in the DFT code (163 atoms): 74 s on one H200."]}